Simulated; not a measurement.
{"formula": "Cs6H2Br3Cl", "space_group": "C2/m", "property": "relaxed structure and formation energy", "method": {"name": "r²SCAN+rVV10", "program": "dft"}, "notes": ["A learned potential took the relaxation's first steps, and DFT finished it. No distortion of lower symmetry was looked for, except any that an order of spins or orbitals brings, so the crystal may be unstable against one.", "The hull is built from a list of measured and predicted phases of these elements, in the same method. Most of those were relaxed by a learned potential and then loosely by DFT, which in a few left the potential's cell as it was.", "A label such as Cs1 counts that element's sites, in the structure's order.", "The formation energy is relative to bcc Cs, H₂ molecules, solid Br₂ and Cl₂ molecules.", "Our list of phases has no other structure of this formula, so none was compared.", "The gap in r²SCAN+rVV10 is typically 20 to 30% too narrow, by our tests."], "values": {"formation_energy_eV_per_atom": -1.477, "energy_above_hull_meV_per_atom": 44, "cohesive_energy_eV_per_atom": 2.73, "band_gap_eV": 3.66, "gap_is_direct": true, "least_direct_gap_eV": 3.66, "density_g_per_cm3": 3.63, "volume_Å3_per_atom": 40.93, "magnetic_order": "none", "dimensions_of_bonding": 3, "is_polar": false, "nearest_neighbours_Å": {"Cs–H": 3.26, "Cs–Cl": 3.42, "Cs–Br": 3.5}, "neighbours": {"Cs1": "2 H at 3.28 Å, 1 Cl at 3.42 Å and 3 Br (1 at 3.50 and 2 at 3.58 Å) [CsH₂ClBr₃ octahedron, uneven bonds, angles 81 to 97°]", "Cs2": "2 H at 3.26 and 3.29 Å, 1 Cl at 3.43 Å and 3 Br (1 at 3.54 and 2 at 3.62 Å) [CsH₂ClBr₃ octahedron, uneven bonds, angles 83 to 95°]", "H": "6 Cs (2 at 3.26, 2 at 3.28 and 2 at 3.29 Å)", "Br1": "6 Cs (2 at 3.50 and 4 at 3.62 Å)", "Br2": "6 Cs (2 at 3.54, 2 at 3.58 and 2 at 3.62 Å)", "Cl": "6 Cs (2 at 3.42 and 4 at 3.43 Å)"}, "lowest_mixture_of_other_formulas": [{"formula": "CsBr", "space_group": "Pm-3m", "share_of_atoms": 0.5, "formation_energy_eV_per_atom": -2.06, "structure_is_from": "the Materials Project"}, {"formula": "CsH", "space_group": "Pm-3m", "share_of_atoms": 0.333, "formation_energy_eV_per_atom": -0.3, "structure_is_from": "the Materials Project"}, {"formula": "CsCl", "space_group": "Pm-3m", "share_of_atoms": 0.167, "formation_energy_eV_per_atom": -2.341, "structure_is_from": "the Materials Project"}], "energy_above_that_mixture_meV_per_atom": 44}, "structure": {"cell": {"a": 8.432, "b": 14.582, "c": 8.473, "beta": 109.44}, "sites": [["Cs", "4i", 0.2253, 0, 0.2192], ["Cs", "8j", 0.2481, 0.3262, 0.2244], ["H", "4g", 0, 0.1682, 0], ["Br", "2c", 0, 0, 0.5], ["Br", "4h", 0, 0.3397, 0.5], ["Cl", "2b", 0, 0.5, 0]], "relaxed_in": "r²SCAN+rVV10", "before_relaxation": {"source": "a calculated one from the Alexandria database", "space_group": "C2/m", "cell": {"a": 8.627, "b": 14.942, "c": 8.679, "beta": 109.38}, "sites": [["Cs", "4i", 0.2306, 0, 0.2264], ["Cs", "8j", 0.2479, 0.3275, 0.227], ["H", "4g", 0, 0.1674, 0], ["Br", "2c", 0, 0, 0.5], ["Br", "4h", 0, 0.3365, 0.5], ["Cl", "2b", 0, 0.5, 0]]}}, "notes_on_the_results": {"notes": ["The CsH in the mixture lies 7 meV per atom below a measured form, which is in space group Fm-3m (COD 9008622).", "No moments survive from a start with parallel spins.", "The band gap is direct, at the zone-boundary point k = (0, 0, 0.5). The valence bands are as high at a point near k = (0.17, 0, −0.33), to within 0.01 eV. Here k is in the reciprocal axes of the conventional cell."], "on_the_method": {"known_error": "On compounds with a large volume per atom in our tests, it missed measured formation enthalpies by 0.06 eV per atom and volumes by 1.7% on average. Its competing phases and elements may have used any of our builds. Put on one zero, their energies agreed within 0.13 meV per atom in nine of ten, but about one magnetic run in fifty ended in another state."}}, "run_times": {"relaxation_and_ground_state": ["The learned potential PET-MAD, first guess at the structure, which DFT may not use (12 atoms): 10 s on 4 vCPUs (AMD EPYC).", "r²SCAN+rVV10 single point (12 atoms, 3×3×3 k-mesh, spin-polarised): 29 s on 4 vCPUs (Intel Xeon).", "r²SCAN+rVV10 relaxation, 2 runs (12 atoms): 11 s (84 k-points, 2 steps) and 19 s (3×3×3 k-mesh, 6 steps) on 16 vCPUs (Intel Xeon).", "r²SCAN+rVV10 single point with band energies, 2 runs (12 atoms, 3×3×3 k-mesh): 6 s (bands at 51 k-points) and 7 s (bands at 16 k-points) on 16 vCPUs.", "Together these used 14 vCPU-minutes."]}}